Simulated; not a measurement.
{"formula": "C9H13FN6O3", "space_group": "P-1", "property": "relaxed structure and formation energy", "method": {"name": "r²SCAN+rVV10", "program": "dft", "known_error": "On molecular and organic crystals with hydrogen in our tests, none with a Hubbard U, it put 14 formation energies 0.1 eV per atom below their measured enthalpies, and made volumes 5% too small, on average. Its competing phases and elements may have used any of our builds. Put on one zero, their energies agreed within 0.13 meV per atom in nine of ten, but about one magnetic run in fifty ended in another state."}, "notes": ["The hull is built from a list of measured and predicted phases of these elements, in the same method. Most of those were relaxed by a learned potential and then loosely by DFT, which in a few left the potential's cell as it was.", "The formation energy leaves out zero-point energy, which matters with so much hydrogen, and in our tests those of compounds rich in N–H bonds lay 0.06 to 0.19 eV per atom below their measured enthalpies.", "The cohesive energy is relative to free atoms, and not to free molecules.", "An organic compound can lie far above the hull and still keep, since its bonds change only over high barriers.", "The groups are judged by their atoms' distances, and leave out bonds to metals.", "A label such as C1 counts that element's sites, in the structure's order.", "The formation energy is relative to graphite, H₂ molecules, O₂ molecules, N₂ molecules and F₂ molecules.", "Our list of phases has no other structure of this formula, so none was compared.", "In a crystal of molecules, the gap in r²SCAN+rVV10 was typically 35 to 45% narrower than by G₀W₀ in our tests."], "structure": {"cell": {"a": 5.032, "b": 9.042, "c": 12.291, "alpha": 95.82, "beta": 94.97, "gamma": 94.61}, "sites": [["C", "2i", 0.0657, 0.0434, 0.2763], ["C", "2i", 0.0671, 0.4011, 0.6124], ["C", "2i", 0.1553, 0.6947, 0.368], ["C", "2i", 0.1531, 0.5437, 0.1946], ["C", "2i", 0.1593, 0.5198, 0.6891], ["C", "2i", 0.1773, 0.0142, 0.1814], ["C", "2i", 0.1727, 0.0412, 0.704], ["C", "2i", 0.1795, 0.1751, 0.8766], ["C", "2i", 0.3852, 0.6271, 0.6686], ["H", "2i", 0.1359, 0.8752, 0.0327], ["H", "2i", 0.1581, 0.3797, 0.5365], ["H", "2i", 0.2096, 0.4324, 0.0472], ["H", "2i", 0.2016, 0.7213, 0.8751], ["H", "2i", 0.2066, 0.9333, 0.5515], ["H", "2i", 0.3086, 0.7304, 0.6455], ["H", "2i", 0.3615, 0.0724, 0.162], ["H", "2i", 0.42, 0.7289, 0.25], ["H", "2i", 0.429, 0.5936, 0.088], ["H", "2i", 0.4492, 0.7731, 0.9596], ["H", "2i", 0.449, 0.0829, 0.5976], ["H", "2i", 0.4947, 0.5826, 0.6018], ["H", "2i", 0.4776, 0.3434, 0.2574], ["O", "2i", 0.2641, 0.8042, 0.4308], ["O", "2i", 0.2862, 0.2738, 0.9508], ["O", "2i", 0.2979, 0.8106, 0.9186], ["N", "2i", 0.0531, 0.9049, 0.1055], ["N", "2i", 0.0516, 0.5492, 0.7857], ["N", "2i", 0.2565, 0.6609, 0.2682], ["N", "2i", 0.2661, 0.5251, 0.1007], ["N", "2i", 0.2812, 0.017, 0.6106], ["N", "2i", 0.2883, 0.1481, 0.7814], ["F", "2i", 0.1757, 0.1488, 0.3561]], "relaxed_in": "r²SCAN+rVV10", "before_relaxation": {"source": "a measured one from the Crystallography Open Database", "space_group": "P-1", "cell": {"a": 5.119, "b": 9.339, "c": 12.486, "alpha": 97.1, "beta": 93.66, "gamma": 95.77}, "sites": [["C", "2i", 0.053, 0.0391, 0.2704], ["C", "2i", 0.0698, 0.3947, 0.6089], ["C", "2i", 0.1448, 0.7007, 0.3679], ["C", "2i", 0.1476, 0.5437, 0.1993], ["C", "2i", 0.1578, 0.5146, 0.6814], ["C", "2i", 0.1624, 0.0089, 0.1769], ["C", "2i", 0.1831, 0.0409, 0.7079], ["C", "2i", 0.1904, 0.1791, 0.8771], ["C", "2i", 0.38, 0.621, 0.6594], ["H", "2i", 0.102, 0.868, 0.041], ["H", "2i", 0.1526, 0.3758, 0.5434], ["H", "2i", 0.198, 0.441, 0.065], ["H", "2i", 0.207, 0.728, 0.877], ["H", "2i", 0.214, 0.943, 0.565], ["H", "2i", 0.3126, 0.713, 0.6478], ["H", "2i", 0.3208, 0.0626, 0.1623], ["H", "2i", 0.376, 0.721, 0.253], ["H", "2i", 0.402, 0.58, 0.088], ["H", "2i", 0.439, 0.776, 0.955], ["H", "2i", 0.442, 0.071, 0.603], ["H", "2i", 0.4612, 0.5823, 0.5945], ["H", "2i", 0.4883, 0.3624, 0.2786], ["O", "2i", 0.2478, 0.812, 0.4267], ["O", "2i", 0.2955, 0.2791, 0.9488], ["O", "2i", 0.2989, 0.8032, 0.9182], ["N", "2i", 0.0402, 0.8988, 0.1031], ["N", "2i", 0.053, 0.5477, 0.7791], ["N", "2i", 0.2458, 0.6631, 0.2689], ["N", "2i", 0.2636, 0.5212, 0.1061], ["N", "2i", 0.2929, 0.0125, 0.6157], ["N", "2i", 0.3003, 0.149, 0.7821], ["F", "2i", 0.163, 0.1472, 0.3481]]}}, "values": {"formation_energy_eV_per_atom": -0.418, "energy_above_hull_meV_per_atom": 142, "cohesive_energy_eV_per_atom": 4.73, "band_gap_eV": 3.24, "gap_is_direct": false, "least_direct_gap_eV": 3.3, "density_g_per_cm3": 1.64, "volume_Å3_per_atom": 8.62, "magnetic_order": "none", "covalent_groups_of_non_metals_per_formula_unit": {"C4H4FN3O": 1, "C5H7N3O": 1, "H2O": 1}, "dimensions_of_bonding": 0, "is_polar": false, "nearest_neighbours_Å": {"H–O": 0.98, "H–N": 1.02, "C–H": 1.08, "C–O": 1.25, "C–N": 1.32, "C–F": 1.34}, "neighbours": {"C1": "1 F at 1.34 Å and 2 C at 1.35 and 1.42 Å", "C2": "1 H at 1.08 Å and 2 C at 1.38 and 1.41 Å (C–C–C 119°)", "C3": "1 O at 1.25 Å, 1 N at 1.38 Å and 1 C at 1.41 Å", "C4": "3 N (2 at 1.33 and 1 at 1.36 Å)", "C5": "1 N at 1.36 Å and 2 C at 1.38 and 1.49 Å", "C6": "1 H at 1.09 Å, 1 C at 1.35 Å and 1 N at 1.36 Å (C–C–N 118°)", "C7": "2 N at 1.32 and 1.34 Å and 1 C at 1.42 Å", "C8": "1 O at 1.26 Å and 2 N at 1.34 and 1.37 Å", "C9": "3 H at 1.09 Å and 1 C at 1.49 Å", "H1, H3, H5, H9 and H11": "1 N at 1.02 to 1.04 Å, facing 1 O at 1.75 to 1.92 Å (N–H···O 148 to 178°)", "H2, H6, H7, H12 and H13": "1 C at 1.08 to 1.09 Å", "H4": "1 O at 0.99 Å, facing 1 N at 1.88 Å (O–H···N 174°)", "H8": "1 N at 1.04 Å, facing 1 N at 1.86 Å (N–H···N 179°)", "H10": "1 O at 0.98 Å, facing 1 O at 1.76 Å (O–H···O 171°)", "O1 and O2": "1 C at 1.25 to 1.26 Å", "O3": "2 H at 0.98 and 0.99 Å (105° apart)", "N1 and N3": "1 H at 1.04 Å and 2 C at 1.36 to 1.38 Å (C–N–C 122 to 123°)", "N2 and N6": "2 C at 1.33 to 1.36 Å (117 to 120° apart)", "N4 and N5": "2 H at 1.02 to 1.03 Å (119° apart) and 1 C at 1.32 to 1.33 Å", "F": "1 C at 1.34 Å"}, "lowest_mixture_of_other_formulas": [{"formula": "NH4CH2O2N", "space_group": "Ibam", "share_of_atoms": 0.516, "formation_energy_eV_per_atom": -0.731, "structure_is_from": "the Materials Project"}, {"formula": "C", "share_of_atoms": 0.234}, {"formula": "NH4F", "space_group": "P-43m", "share_of_atoms": 0.188, "formation_energy_eV_per_atom": -0.962, "structure_is_from": "our own calculations"}, {"formula": "N2", "space_group": "P4_2/mnm", "share_of_atoms": 0.062, "formation_energy_eV_per_atom": -0.047, "structure_is_from": "the Materials Project"}], "energy_above_that_mixture_meV_per_atom": 142}, "measured": ["Measured at 173 K: a = 5.119 Å, b = 9.339 Å, c = 12.486 Å, α = 97.10°, β = 93.66° and γ = 95.77° (Tutughamiarso and Egert, Acta Crystallographica B, 2012; COD 2105170). The relaxed volume is 6.0% smaller. In the measured cell, the relaxed fractional coordinates put every atom but H within 0.13 Å of its measured place, and every H within 0.30 Å. A measured place of H is often rough, above all where it was found with X-rays, which hardly see H and put it too near the atom that it is bonded to."], "notes_on_the_results": {"notes": ["DFT reaches this structure both by itself and after a learned potential has taken the relaxation's first steps. No distortion of lower symmetry was looked for, except any that an order of spins or orbitals brings, so the crystal may be unstable against one.", "Its volume ends 6% smaller than in the measured structure from which it began. The calculation leaves out thermal and zero-point expansion.", "The strongest bonds, judged by their lengths, form separate C₅H₇ON₃, C₄H₄ON₃F and H₂O groups, and the shortest contact between those is H–O at 1.75 Å. Between atoms other than H it is O–O at 2.73 Å.", "The NH₄F in the mixture lies 11 meV per atom below a measured form, which is in space group P6_3mc (COD 2107259).", "No moments survive from a start with parallel spins.", "The band gap is indirect, from the zone-boundary point k = (0.5, 0, 0) to the zone-boundary point k = (−0.5, 0.5, 0.5). The least direct gap lies at a point near k = (0.47, −0.31, 0.12). Here k is in the reciprocal axes of the conventional cell."]}, "run_times": {"relaxation_and_ground_state": ["The learned potential PET-MAD, first guess at the structure, which DFT may not use (64 atoms): 67 s on 4 vCPUs (AMD EPYC).", "r²SCAN+rVV10 single point, 2 runs (64 atoms, 16 k-points, spin-polarised): 12 to 31 s each on 16 vCPUs.", "r²SCAN+rVV10 relaxation, 5 runs (64 atoms): from 10 s (20 k-points, 2 steps) to 42 s (84 k-points, 2 steps) on 16 vCPUs, summing to 2.2 min.", "r²SCAN+rVV10 single point with band energies, 2 runs (64 atoms, 20 k-points): 18 s (bands at 67 k-points) and 78 s (bands at 99 k-points) on 16 vCPUs.", "Together these used 76 vCPU-minutes."]}}